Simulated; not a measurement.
{"formula": "KTl2BSe3", "space_group": "P2_1/m", "property": "orbital make-up of the electronic states", "method": {"name": "r²SCAN+rVV10, with Löwdin's projections of the states", "program": "our DFT code", "known_error": "In our tests on 61 crystals, our DFT code and VASP agreed within 0.05 eV on a centre and 1 point on a share nine times in ten, but another choice of orbitals often changes a share by 10 to 60% of itself, and typically moves a centre by 0.1 eV, or by 0.3 for an early metal's d and 0.7 for a metal's p."}, "notes": ["Our DFT code projects the states on free atoms' orbitals, made orthogonal by Löwdin's method, and our own script averages over energy, so counts and shares are approximate.", "A shell's centre is the mean energy of the middle 80% of its filled states, over all its element's atoms, and its marks are the means around their 10% and 90% points. Its count includes its share of the bonds, so a formally empty shell has one too.", "Energies are from the valence-band top, and states are counted down to −17 eV. A shell may have gaps between its marks, so its centre is a mean and needn't be a level. Weight in a distant band can pull a mark far out, and the centre too.", "The shares of the highest filled and the lowest empty state are means over any states that are degenerate with them. Those within 0.3 eV can differ, since a flatter band nearby can outweigh that state.", "The rest of the states lies in shells that aren't named, such as most elements' outer s, or in no orbital, as between the atoms. Most metals' empty p shells aren't projected on, so their neighbours' counts and shares take in part of that weight.", "These states are calculated without spin–orbit coupling, which would split Se 4p and Tl 6p.", "The remaining notes are on the crystal's structure and ground state.", "The gap in r²SCAN+rVV10 is typically 20 to 30% too narrow, by our tests.", "With spin–orbit coupling a gap in r²SCAN+rVV10 is usually too narrow, so it needn't be nearer the real one than the gap without."], "structure": {"cell": {"a": 5.58, "b": 10.082, "c": 6.862, "beta": 96.5}, "sites": [["K", "2e", 0.221, 0.25, 0.0422], ["Tl", "4f", 0.2554, 0.5489, 0.6547], ["B", "2e", 0.6064, 0.25, 0.7355], ["Se", "2e", 0.3222, 0.25, 0.5371], ["Se", "4f", 0.2603, 0.5823, 0.1614]], "relaxed_in": "r²SCAN+rVV10", "starting_structure": "a calculated one, made by putting other elements into a structure from the Materials Project or the Crystallography Open Database and relaxing it with the learned potential PET-OMat"}, "values": {"filled_shells": {"K 3p": {"electrons_per_atom": 6.0, "centre_eV": -14.16, "lower_mark_eV": -14.4, "upper_mark_eV": -13.9}, "Tl 6s": {"electrons_per_atom": 1.8, "centre_eV": -4.82, "lower_mark_eV": -6.5, "upper_mark_eV": -1.2}, "Tl 6p": {"electrons_per_atom": 1.0, "centre_eV": null, "lower_mark_eV": null, "upper_mark_eV": -1.0}, "B 2p": {"electrons_per_atom": 2.3, "centre_eV": null, "lower_mark_eV": null, "upper_mark_eV": -2.4}, "Se 4p": {"electrons_per_atom": 4.5, "centre_eV": -2.38, "lower_mark_eV": -5.7, "upper_mark_eV": -0.7}}, "shares_within_0.3_eV_of_the_valence_band_top_percent": {"Se 4p": 77, "Tl 6s": 17, "Tl 6p": 4, "the rest": 2}, "shares_within_0.3_eV_of_the_conduction_band_bottom_percent": {"Tl 6p": 69, "Se 4p": 6, "B 2p": 6, "Tl 6s": 1, "the rest": 18}, "shares_of_the_highest_filled_state_percent": {"Se 4p": 73, "Tl 6s": 22, "Tl 6p": 3, "the rest": 1}, "shares_of_the_lowest_empty_state_percent": {"Tl 6p": 73, "B 2p": 5, "Se 4p": 3, "the rest": 19}}, "ground_state": {"method": "r²SCAN+rVV10", "program": "our DFT code", "energy_above_hull_meV_per_atom": 9, "magnetic_order": "none"}, "notes_on_the_results": {"notes": ["Part of Tl 6p lies far down, among the s bands, which pull its lower mark down to −12.6 eV, and can pull its centre too, which comes out at −3.71 eV, so neither is given as a value.", "Part of B 2p lies far down, among the s bands, which pull its lower mark down to −12.8 eV, and can pull its centre too, which comes out at −5.86 eV, so neither is given as a value.", "The highest energy at which K 3p holds most of the states is −13.93 eV, with no empty range between that and the next filled states."]}, "run_times": {"this_property": ["Our DFT code, r²SCAN+rVV10 single point with density of states (14 atoms, 60 k-points, 480-point k-mesh for the density of states): 66 s on 16 vCPUs (Intel Xeon)."]}}